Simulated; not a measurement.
{"formula": "TlBF4", "space_group": "Pnma", "property": "lattice thermal conductivity", "of": {"temperature_K": 300}, "method": {"name": "the phonons' Boltzmann equation with three-phonon, four-phonon and isotope scattering, and wave-like tunnelling between branches, on forces from r²SCAN", "program": "The DFT code, phono3py 4.13 and FourPhonon 1.3, with our own scripts for the force constants", "known_error": "In our tests near 300 K, some in PBEsol, crystals that were too anharmonic for this method or had imaginary modes came out at 0.3 to 4 times the measured value."}, "notes": ["An element's sites are numbered in the order in which the structure lists them.", "Wavevectors q are in the reciprocal axes of the conventional cell.", "The vibrations are calculated without spin–orbit coupling, which can shift them with such heavy atoms.", "The remaining notes are on the crystal's structure and ground state.", "Without spin–orbit coupling, the gap in r²SCAN of a halide of Tl or Pb is typically about 10% too narrow.", "With spin–orbit coupling a gap in r²SCAN is usually too narrow, so it needn't be nearer the real one than the gap without."], "caution": "Some of these results are doubtful; see the notes after them.", "values": {"conductivity_W_per_m_K": null}, "structure": {"cell": {"a": 9.136, "b": 5.56, "c": 7.265}, "sites": [["Tl", "4c", 0.1839, 0.25, 0.1653], ["B", "4c", 0.0655, 0.25, 0.6914], ["F", "4c", 0.1807, 0.25, 0.5641], ["F", "4c", 0.4305, 0.25, 0.8968], ["F", "8d", 0.0778, 0.0444, 0.8044]], "relaxed_in": "r²SCAN", "starting_structure": "a measured one from the Crystallography Open Database"}, "ground_state": {"method": "r²SCAN", "program": "dft", "energy_above_hull_meV_per_atom": 0, "magnetic_order": "none"}, "notes_on_the_results": {"notes": ["The conductivity isn't settled, since at 300 K the calculated widths of its phonons are on average 68.2% of their frequencies, counting none as over 100%, and we trust this perturbation theory only up to 8%. Without four-phonon scattering, whose calculated rates are unsure once they are so high, the mean width would be 15.9%. The fitted force constants give no imaginary phonon.", "The solution itself came to 1.09 W/(m K), as a mean over directions. That and the figures below may be far off, and count as no values. In our tests, crystals that were too anharmonic mostly came out at 0.4 to 0.9 times their measured conductivities, but CuI at 4 times. The force constants were fitted to the forces in 58 randomly displaced supercells, with Born charges found by perturbation theory with r²SCAN.", "By direction, the solution came to 1.24 W/(m K) along a, 1.01 along b and 1.03 along c.", "The heat capacity is 1.98 MJ/(m³ K). In displacements as large as classical thermal motion's, the cubic forces are 15% of the harmonic ones. The strongest bonds set that figure, which says little of a loosely held atom. Over all the modes, most of which carry little heat, the phonons' widths are on average 68.2% of their frequencies, and would be 15.9% without four-phonon scattering. Four-phonon collisions make 86% of the scattering of those that carry the heat.", "Half of the heat is carried by phonons below 55 cm⁻¹, and nine tenths below 517, in a spectrum that reaches 1152 and whose widest gap runs from 526 to 762. Half is carried by free paths of over 0.24 nm, in modes that hold 4.3% of the heat capacity. Half is carried by phonons that are faster than 0.75 km/s, and half by those that live longer than 0.43 ps. These medians follow whichever modes still carry the heat, so more scattering can raise them.", "By frequency, in steps of 100 cm⁻¹ from zero, the shares of the heat are 56, 5, 0, 27, 0, 7, 0, 0, 0 and 0%, with 5% above 1000. By branch, counted from the lowest at each wavevector, the first 6 carry 13, 15, 11, 2, 1 and 1%, and the other 66 together 57%.", "These are the 8 modes with the largest shares of the heat on this mesh of 245 wavevectors, each with its number of equivalent wavevectors, its frequency, speed and lifetime, and their joint share: branch 2 at q = (0, 0, 1/7), ×2, 7 cm⁻¹, 1.0 km/s, 4.0 ps, 3.4%; branch 3 at q = (1/5, 0, 0), ×2, 18 cm⁻¹, 2.4 km/s, 0.55 ps, 2.8%; branch 3 at q = (0, 1/7, 0), ×2, 20 cm⁻¹, 2.1 km/s, 0.48 ps, 2.4%; branch 2 at q = (1/5, 0, 1/7), ×4, 13 cm⁻¹, 1.3 km/s, 0.86 ps, 2.2%; branch 1 at q = (1/5, 1/7, 0), ×4, 8 cm⁻¹, 1.1 km/s, 0.81 ps, 1.9%; branch 2 at q = (1/5, 0, 0), ×2, 10 cm⁻¹, 1.3 km/s, 1.0 ps, 1.5%; branch 1 at q = (1/5, 1/7, 1/7), ×8, 10 cm⁻¹, 1.1 km/s, 0.34 ps, 1.3%; branch 2 at q = (1/5, 1/7, 0), ×4, 11 cm⁻¹, 1.2 km/s, 0.44 ps, 1.1%. The modes nearest Γ also stand for the longer waves that the mesh misses, so their shares, and those of the lowest frequencies, depend on the mesh. The four-phonon rates are sampled at random, so the lifetime and share of a mode that is scattered mostly that way can be far off.", "It would be 107% higher without four-phonon scattering, the same with one isotope of each element, and the same by relaxation times, which treat every collision as resisting the flow. Tunnelling between modes gives 98% of it, or 1.1 W/(m K), which is left out of the shares of the heat above. In grains of 100 nm, whose walls scatter every phonon, it is 1.09 W/(m K), or 100% as much. That includes 1.1 W/(m K) of tunnelling, which was calculated again with the walls' scattering added to the modes' widths. Of the heat in those grains, tunnelling aside, half is carried below 56 cm⁻¹ and nine tenths below 517, and the lowest three branches carry 39%. With tunnelling, the conductivity within such a grain is 1.24 W/(m K) along a, 1.01 along b and 1.03 along c. Tunnelling isn't calculated again for the mean values without four-phonon scattering and with one isotope of each element, but is held at 1.1 W/(m K).", "By the fitted force constants, the lowest optical mode at Γ is 25 cm⁻¹, moving the atoms mostly along b, with 68% of its kinetic energy on Tl and 30% on F (18% on F2); and the lowest mode of the waves that double the cell, at q = (0, 0, 1/2), is 5 cm⁻¹, moving the atoms mostly along b, with 58% of its kinetic energy on Tl and 38% on F (17% on F2 and 14% on F3). Under 40 cm⁻¹ the fit can be off by tens of cm⁻¹, and can hide a weak instability. A mode can be low because its atoms are heavy, so these shares needn't show which atom is held most loosely.", "At 300 K its phonons are strongly damped. Heat then also shifts their frequencies, which is left out, and can change the value by a third or more. The widths and the four-phonon share may be too high, and the conductivity too low, since the crystal has stiff bonds, with phonons up to 1152 cm⁻¹, and where such bonds swing, as in a molecular ion, this method can overstate four-phonon scattering.", "A separate calculation of its harmonic spectrum, by frozen waves, found no imaginary mode at its own wavevectors."]}, "run_times": {"this_property": ["Drawing of randomly displaced supercells: 2 s on 4 vCPUs (AMD EPYC).", "r²SCAN single point, 58 runs: from 7 s (72 atoms, 4 k-points) to 22 s (120 atoms, 6 k-points) on 16 vCPUs (AMD EPYC), summing to 12 min.", "r²SCAN single point, 4 runs (72 atoms, 3 k-points): 19 to 23 s each on 4 vCPUs (AMD EPYC), summing to 86 s.", "r²SCAN DFPT permittivity and Born charges with their ground state (24 atoms, 24 k-points, further k-points of its own for the field's response): 14 s on 16 vCPUs (AMD EPYC).", "phono3py and FourPhonon, phonon Boltzmann transport with three-phonon scattering and randomly sampled four-phonon processes, after a fit of force constants to given forces (24 atoms, 245 three-phonon q-points): 5.4 min on 16 vCPUs (Intel Xeon).", "Together these used 4.7 vCPU-hours."]}}